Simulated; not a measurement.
{"formula": "Ga3Cl7", "space_group": "Pna2_1", "property": "band gap", "method": {"name": "HSE06, without phonons or spin–orbit coupling, but for the values that name the coupling", "program": "dft"}, "values": {"band_gap_eV": 5.06, "gap_type": "direct", "valence_top_at": "Γ", "conduction_bottom_at": "Γ", "least_direct_gap_eV": 5.06, "band_gap_with_spin_orbit_eV": 5.05}, "structure": {"cell": {"a": 11.651, "b": 8.67, "c": 10.446}, "sites": [["Ga", "4a", 0.0956, 0.1377, 0], ["Ga", "4a", 0.1151, 0.6217, 0.1088], ["Ga", "4a", 0.1757, 0.0741, 0.3451], ["Cl", "4a", 0.0012, 0.8067, 0.1621], ["Cl", "4a", 0.0177, 0.1797, 0.2801], ["Cl", "4a", 0.0323, 0.4555, 0.9825], ["Cl", "4a", 0.1542, 0.8712, 0.4651], ["Cl", "4a", 0.2064, 0.545, 0.6887], ["Cl", "4a", 0.2161, 0.5235, 0.2586], ["Cl", "4a", 0.2427, 0.7521, 0.978]], "relaxed_in": "r²SCAN+rVV10", "starting_structure": "a calculated one from the Materials Project"}, "ground_state": {"method": "r²SCAN+rVV10", "program": "dft", "energy_above_hull_meV_per_atom": 14, "band_gap_eV": 4.35, "magnetic_order": "none"}, "notes_on_the_results": {"notes": ["The gap with spin–orbit coupling is HSE06's, less the 0.01 eV that the coupling takes from the gap in r²SCAN on this structure."], "on_the_method": {"known_error": "In our tests on ten ionic halides to which it gave 4 to 6 eV, HSE06 was 1.1 to 2.6 eV narrower than the measured band gap."}}, "run_times": {"this_property": ["HSE06 single point with band energies (40 atoms, 4 k-points, bands at 5 k-points): 42 s on 32 vCPUs (Intel Xeon).", "r²SCAN single point (40 atoms, 12 k-points): 31 s on 4 vCPUs (Intel Xeon).", "r²SCAN single point (40 atoms, 54 k-points): 32 s on 16 vCPUs (Intel Xeon).", "r²SCAN single point with band energies, 2 runs (40 atoms, 12 k-points): 27 s (bands at 4 k-points) and 58 s (bands at 46 k-points) on 16 vCPUs (Intel Xeon).", "r²SCAN+SOC single point with band energies (40 atoms, 12 k-points, with a search for the band edges over many further k-points): 4.0 min on 16 vCPUs (AMD EPYC).", "Together these used 2.0 vCPU-hours.", "Of these, the runs added for a study of the band edges with spin–orbit coupling (methods run: r²SCAN, r²SCAN+SOC) used 96 vCPU-minutes.", "A calculation may also rest on runs that weren't added for it."]}}